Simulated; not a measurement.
{"formula": "RbCdPdF6", "space_group": "Imma", "property": "electric field gradients and quadrupole couplings", "method": {"name": "r²SCAN", "program": "dft", "known_error": "In our tests on 74 crystals, none a known magnet or with a U, 83 quadrupole couplings lay typically 10% from the measured ones, but small ones can be far off, and in four salts with nearly degenerate d orbitals Fe's Mössbauer splittings were mostly 1.6 to 3 times too large."}, "notes": ["The gradients are for atoms at rest. Vzz is the tensor's principal value of largest size. A coupling is the size of eQVzz/h, for the isotope's tabulated quadrupole moment Q (Stone, IAEA, INDC(NDS)-0833, 2021). A site's number counts its element's sites in the structure's order.", "The gradients are those of the magnetic state, whose order, uneven filling of the orbitals or slight distortion can give a site a gradient or an asymmetry that the structure's symmetry forbids. Where it makes a site's atoms differ, the largest is given. An NQR line leaves out the hyperfine field of that order, which would split it.", "The remaining notes are on the crystal's structure and ground state.", "r²SCAN can choose the wrong magnetic order, or give one to a crystal that really has none."], "caution": "Some of these results are doubtful; see the notes after them.", "values": {"sites": {"Rb": {"Vzz_1e21_V_per_m2": -2.32, "asymmetry": 0.64, "Vzz_axis": "along a", "isotope": "87Rb", "quadrupole_coupling_size_MHz": 7.48, "highest_NQR_line_MHz": 3.99}, "Cd": {"Vzz_1e21_V_per_m2": -12.7, "asymmetry": 0.08}, "Pd": {"Vzz_1e21_V_per_m2": null}, "F1": {"Vzz_1e21_V_per_m2": 7.76, "asymmetry": 0.47}, "F2": {"Vzz_1e21_V_per_m2": 7.35, "asymmetry": 0.81}, "F3": {"Vzz_1e21_V_per_m2": 16.1, "asymmetry": 0.26}}}, "structure": {"cell": {"a": 7.278, "b": 7.762, "c": 10.21}, "sites": [["Rb", "4e", 0, 0.25, 0.6518], ["Cd", "4c", 0.25, 0.25, 0.25], ["Pd", "4a", 0, 0, 0], ["F", "4e", 0, 0.25, 0.0879], ["F", "4e", 0, 0.25, 0.3636], ["F", "16j", 0.1896, 0.0269, 0.8661]], "relaxed_in": "r²SCAN", "starting_structure": "a calculated one from the Alexandria database"}, "ground_state": {"method": "r²SCAN", "program": "dft", "energy_above_hull_meV_per_atom": 48, "magnetic_order": "antiferromagnetic"}, "notes_on_the_results": {"notes": ["In 10²¹ V/m², Vzz comes out as −11.3 (asymmetry 0.03) at Pd. That isn't given as a value, since it's what is left of large parts that cancel, on which our codes have disagreed.", "Where the asymmetry is near 1, Vzz's sign and axis say little.", "The remaining notes are on the crystal's structure and ground state.", "Without a U, the gap in r²SCAN of a compound with moments on an open d shell can be several times too narrow."]}, "run_times": {"this_property": ["r²SCAN single point with electric field gradients (36 atoms, 72 k-points, spin-polarised): 64 s on 16 vCPUs (Intel Xeon)."]}}